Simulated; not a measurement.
{"formula": "LaRu2Ge2", "space_group": "I4/mmm", "property": "phonon spectrum", "method": {"name": "harmonic phonons by finite displacements in r²SCAN", "program": "The DFT code for the forces and phonopy 4.13 for the interpolation, with our own scripts for the force constants and sums", "known_error": "In our tests on crystals that r²SCAN makes metals without moments, the entropy at 298 K was typically 2% from the measured one and at worst 13% too low (13 crystals), the highest optical frequency at Γ, without any longitudinal shift, typically 4% and at worst 14% (14), and the zone's boundary wasn't tested."}, "notes": ["The force constants are from frozen waves at 10 distinct wavevectors, on a superlattice that is at least 12 Å across.", "The electrons are smeared by 0.15 eV, which weakens any anomaly that comes from the Fermi surface.", "The sums over the modes are given whether or not the crystal survives to each temperature, and leave out anharmonicity, thermal expansion and the electrons' part.", "The k-points can move a metal's low modes far: in our tests a denser mesh raised one by half in one metal, and made a large imaginary one real in another.", "An instability that the Fermi surface causes between the calculated wavevectors could be missed, as could a weak one to a uniform strain.", "The Debye temperature is that of a Debye spectrum with the same mean frequency, and can lie far from the usual one, which rests on the sound waves.", "The dispersion's lines are in the reciprocal axes of the conventional cell, and run from Γ up to the wave that doubles the primitive cell. A point with * is interpolated, which is least sure for the lowest branches, and can make a real mode imaginary.", "Wavevectors q are in the reciprocal axes of the conventional cell."], "values": {"has_imaginary_modes": false, "highest_frequency_cm-1": 284, "optical_frequencies_at_gamma_cm-1": [102, 107, 107, 146, 146, 160, 214, 238, 263, 263, 284, 284], "frequencies_at_zone_boundary_cm-1": {"q = (0, 0, 1)": [76, 76, 86, 86, 105, 107, 139, 139, 163, 196, 247, 267, 267, 283, 283], "q = (1/2, 0, 1/2)": [80, 86, 90, 94, 111, 122, 125, 170, 183, 236, 241, 247, 250, 270, 271], "q = (1/2, 1/2, 0)": [85, 92, 100, 109, 112, 119, 130, 179, 182, 236, 239, 245, 245, 258, 259]}, "dispersion_cm-1": {"(ζ, 0, 0)": {"ζ = 0": [0, 0, 0, 102, 107, 107, 146, 146, 160, 214, 238, 263, 263, 284, 284], "ζ = 1/4*": [51, 59, 83, 95, 105, 108, 142, 163, 164, 215, 235, 260, 265, 274, 279], "ζ = 1/2": [85, 87, 91, 97, 111, 116, 123, 172, 183, 238, 240, 246, 250, 271, 271], "ζ = 3/4*": [80, 88, 90, 93, 112, 114, 133, 160, 161, 203, 247, 263, 268, 272, 279], "ζ = 1": [76, 76, 86, 86, 105, 107, 139, 139, 163, 196, 247, 267, 267, 283, 283]}, "(ζ, ζ, 0)": {"ζ = 0": [0, 0, 0, 102, 107, 107, 146, 146, 160, 214, 238, 263, 263, 284, 284], "ζ = 1/8*": [35, 36, 70, 98, 106, 109, 146, 155, 160, 214, 236, 262, 264, 279, 282], "ζ = 1/4": [66, 69, 90, 103, 106, 120, 141, 163, 172, 220, 234, 258, 263, 265, 275], "ζ = 3/8*": [85, 86, 95, 99, 110, 129, 133, 172, 182, 232, 239, 244, 250, 262, 265], "ζ = 1/2": [85, 92, 100, 109, 112, 119, 130, 179, 182, 236, 239, 245, 245, 258, 259]}, "(0, 0, ζ)": {"ζ = 0": [0, 0, 0, 102, 107, 107, 146, 146, 160, 214, 238, 263, 263, 284, 284], "ζ = 1/4*": [22, 22, 35, 101, 105, 105, 145, 145, 161, 211, 239, 263, 263, 284, 284], "ζ = 1/2": [44, 44, 68, 100, 100, 101, 142, 142, 163, 204, 242, 264, 264, 284, 284], "ζ = 3/4*": [64, 64, 93, 93, 94, 105, 140, 140, 163, 198, 245, 266, 266, 283, 283], "ζ = 1": [76, 76, 86, 86, 105, 107, 139, 139, 163, 196, 247, 267, 267, 283, 283]}}, "density_of_states": {"bin_width_cm-1": 20, "percent_of_modes": [0, 0, 1, 5, 17, 14, 8, 3, 10, 2, 3, 6, 13, 16, 1]}, "mean_frequency_cm-1": 170, "mean_frequency_by_element_cm-1": {"La": 95, "Ru": 178, "Ge": 201}, "debye_temperature_of_the_mean_frequency_K": 327, "widest_gap_cm-1": 13, "branch_groups": [{"branches": 9, "range_cm-1": [0, 183], "kinetic_energy_percent": {"Ru": 42, "La": 33, "Ge": 25}}, {"branches": 6, "range_cm-1": [196, 284], "kinetic_energy_percent": {"Ge": 63, "Ru": 37}}], "zero_point_energy_meV_per_atom": 31.7, "vibrational_free_energy_meV_per_atom": {"50 K": 31, "100 K": 28, "200 K": 9, "298 K": -21, "600 K": -154, "1000 K": -390}, "vibrational_entropy_J_per_K_mol_atoms": {"50 K": 3.3, "100 K": 11.1, "200 K": 24.2, "298 K": 33.3, "600 K": 50.1, "1000 K": 62.7}, "isochoric_heat_capacity_J_per_K_mol_atoms": {"50 K": 7.1, "100 K": 15.5, "200 K": 21.7, "298 K": 23.4, "600 K": 24.5, "1000 K": 24.8}, "isochoric_specific_heat_at_298_K_J_per_g_K": 0.24, "mean_on_site_force_constant_N_per_m": {"La": 78, "Ru": 217, "Ge": 192}, "rms_displacement_along_one_axis_at_298_K_Å": {"La": 0.083, "Ru": 0.067, "Ge": 0.071}, "rms_displacement_along_one_axis_at_0_K_Å": {"La": 0.037, "Ru": 0.034, "Ge": 0.037}, "rms_displacement_by_axis_at_298_K_Å": {"La": {"c": 0.088, "perpendicular to c": 0.08}, "Ru": {"c": 0.077, "perpendicular to c": 0.062}, "Ge": {"c": 0.079, "perpendicular to c": 0.067}}}, "structure": {"cell": {"a": 4.309, "c": 10.135}, "sites": [["La", "2a", 0, 0, 0], ["Ru", "4d", 0, 0.5, 0.25], ["Ge", "4e", 0, 0, 0.3625]], "relaxed_in": "r²SCAN", "starting_structure": "a calculated one from the Materials Project"}, "ground_state": {"method": "r²SCAN", "program": "dft", "energy_above_hull_meV_per_atom": 0, "magnetic_order": "none"}, "notes_on_the_results": {"notes": ["The zone's boundary is listed only where a wave doubles the cell. The softest mode there has 65% of its kinetic energy on Ru and 35% on Ge, and moves the atoms mostly perpendicular to c. Ru moves furthest."]}, "run_times": {"this_property": ["r²SCAN single point (5 atoms, 1,024 k-points): 13 s on 4 vCPUs (AMD EPYC).", "r²SCAN single point, 35 runs: from 16 s (5 atoms, 1,024 k-points) to 1.7 min (20 atoms, 256 k-points) on 16 vCPUs (AMD EPYC), summing to 33 min.", "phonopy, phonon spectrum and thermal properties from given force constants (5 atoms): 1 s on 4 vCPUs (AMD EPYC).", "phonopy, phonon density of states from given force constants (5 atoms): 2 s on 4 vCPUs (AMD EPYC).", "phonopy, phonon dispersion from given force constants (5 atoms): 2 s on 4 vCPUs (AMD EPYC).", "Together these used 8.9 vCPU-hours."]}}